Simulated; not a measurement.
{"formula": "V2CrCo", "space_group": "P4/mmm", "property": "plasma frequency and Fermi velocity", "method": {"name": "r²SCAN", "program": "The DFT code and BoltzTraP2 26.3.1", "known_error": "In our tests on 28 metals, its plasma frequencies missed the measured ones by 13% in the median and were mostly too high, most of all in the magnets Fe and FeSn, at 1.7 and 2.6 times the measured."}, "notes": ["BoltzTraP2 interpolated the bands from 384 irreducible k-points. The sums over the Fermi surface are at 300 K, without spin–orbit coupling. The plasma frequency is Drude's, unscreened. All electrons are taken to have one mean free path λ, which isn't calculated. Correlations that make electrons heavier are left out.", "These are the figures of the magnetic order that is given, and can change much with that order.", "The remaining notes are on the crystal's structure and ground state.", "r²SCAN puts the magnetic metals Cr, Fe and Co too low in energy beside many of their compounds, so one that has been made can seem unstable, most of all where that element is among its competing phases.", "r²SCAN can give a metal moments that are too large, or that the real one lacks, and can choose the wrong order."], "structure": {"cell": {"a": 4.084, "c": 2.914}, "sites": [["V", "2e", 0, 0.5, 0.5], ["Cr", "1a", 0, 0, 0], ["Co", "1c", 0.5, 0.5, 0]], "relaxed_in": "r²SCAN", "starting_structure": "a calculated one from the Alexandria database"}, "values": {"plasma_frequency_eV": 4.67, "rms_fermi_velocity_1e5_m_per_s": 3.62, "resistivity_times_mean_free_path_1e-16_ohm_m2": 9.43, "lowest_plasma_frequency_eV": 4.5, "highest_plasma_frequency_eV": 5.0, "resistivity_times_mean_free_path_along_best_axis_1e-16_ohm_m2": 7.78, "resistivity_times_mean_free_path_along_worst_axis_1e-16_ohm_m2": 10.6, "spin_polarisation_of_current_percent": 24}, "ground_state": {"method": "r²SCAN", "program": "dft", "energy_above_hull_meV_per_atom": 42, "magnetic_order": "ferrimagnetic"}, "notes_on_the_results": {"notes": ["The plasma frequency is 4.50 eV in the ab plane and 5.00 along c, with a root mean square of 4.67.", "The resistivity times λ is 10.6 × 10⁻¹⁶ Ω m² in the ab plane and 7.78 along c, with a harmonic mean of 9.43.", "The mean plasma frequency is 3.68 eV for the majority spin and 2.88 eV for the minority spin, which add in squares. In these sums the two spins have 0.68 and 0.09 states per eV and atom, with root-mean-square velocities of 3.04 and 6.38 × 10⁵ m/s. With one relaxation time, the current's spin polarisation is 24%, in favour of the majority spin."]}, "run_times": {"this_property": ["r²SCAN single point with band energies (4 atoms, 4,096 k-points, bands at 150 k-points, spin-polarised): 36 s on 4 vCPUs (Intel Xeon).", "r²SCAN single point with band energies, 2 runs (4 atoms, 4,096 k-points, spin-polarised): 14 s (bands at 384 k-points) and 16 s (bands at 320 k-points) on 16 vCPUs (Intel Xeon).", "BoltzTraP2, band interpolation and Boltzmann transport, 2 runs (4 atoms, 12 bands): 8 s (150 irreducible k-points) and 9 s (384 irreducible k-points) on 4 vCPUs (AMD EPYC).", "Together these used 12 vCPU-minutes."]}}